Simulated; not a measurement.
{"property": "binding of a point defect to a dislocation", "host": "SiC", "host_structure": "4H", "dislocation": "basal 90° Shockley partial", "burgers_vector": "1/3⟨1-100⟩, 1.78 Å long", "line": "⟨11-20⟩", "glide_plane": "(0001)", "core": "C core", "form": "glide set, with the double-period reconstruction", "defect": "interstitial F", "series": ["Interstitials at the basal 90° Shockley partial (C core; double period) in 4H-SiC, by defect", "Interstitial F at the dislocations of 4H-SiC, by dislocation"], "definition": "The defect's energy in the perfect crystal less that at its best place found at the core, each over the same cell without it, so that a positive value means attraction. The defect is defined by the atoms added and removed, and may take any shape. The main value has the Fermi level at the middle of each method's own gap, and on each side the charge that HSE06 makes stable there, among those found. The cores' own bands keep their filling.", "cell": "A periodic cell of 896 atoms, 12.3 Å long along the line, has two straight dislocations of opposite sign, joined by a ribbon of single Shockley stacking fault. Each lies 19 Å from the nearest other, and the cell was strained to cancel its mean stress, except along the line. The two cores are chemically unlike. One dislocation takes the defect.", "method": "Plane-wave PAW DFT in our DFT code, at 0 K, with no vibrations or spin–orbit coupling. Every run has a cutoff of 330 eV (the middle of its fade, and below the program's default for many elements) and Gaussian smearing of 0.01 eV. r²SCAN relaxed the structures, at its own lattice. The values in HSE06 and a dielectric-dependent r²SCAN hybrid (15.1% exact exchange, which is 1/ε∞ in r²SCAN) are single points on those. Each supercell's energy follows our DFT code's search for lower electronic states, magnetic ones included. The reference is a perfect supercell of 896 atoms with the same length along the line. Forces are under 0.02 eV/Å, at the k-point (¼, ¼, ¼). Charged cells have Kumagai and Oba's correction, with r²SCAN's static permittivity (a mean of 10.0), and the two cells are aligned by the potential at the atoms farthest from the cores. A charge counts only where our own test finds its carriers bound to the defect, and not spread through the cell or along a core. A carrier that only a hybrid's own relaxation would trap is missed.", "search": "At the core the learned potential PET-MAD made 96 relaxations, from unlike hollows and other places and from random leaps. At each charge of the main search another learned potential relaxed 76 starts. DFT relaxed 18 structures: the lowest of those, and at other charges its own lowest and some with a bond opened. The perfect crystal was searched likewise, with 12 in DFT.", "known_errors": "This kind of calculation missed its small check against measurements. In Si, r²SCAN binds neutral O 44% and neutral B 90% more strongly than measured, and neutral Au 53% more weakly, though measurements average over sites. A weaker check of sites, mostly against images of nitride alloys, passed with 9 of 10: in eight cases in GaN, AlN and diamond (four from one experiment) r²SCAN puts the solute on the observed side of the core, as its size alone would, and in GaN it picks the dislocation that gathers more Al, but not the one that gathers more Mg. Binding energies in other hosts, and the charge levels, are unchecked. In 15 repeats, a cell with 1.8 times the atoms changed r²SCAN's binding by 0.025 eV (3%) on average, and by up to 0.08 eV (20%) for a charged dopant in GaAs. In 5, a longer line changed it by 0.016 eV (1%) on average. In 29 random cases, two searches from different seeds, one twice as wide and neither with exchanges of atoms, gave main values within 0.05 eV in 25. For a vacancy and an interstitial in SiC they differed by 0.6 and 0.7 eV (19 and 66%). In 6 cases the energy at some charge differed by over 0.1 eV, so the other charges and the levels are less sure. On 67 bindings in 14 semiconductors, r²SCAN in VASP differed by 0.024 eV (2%) on average, and at most by 0.18 eV (43%), for Cu in InP. That leaves out five in which VASP ended in another spin state, and those in which it gave no value. In 58 tests of r²SCAN, PBEsol and RPBE on small cells, these settings gave forces within 0.5% of those at 600 eV with the default cores.", "charge": {"at_the_core": 0, "in_the_perfect_crystal": -1}, "binding_energy_eV": {"r²SCAN": 2.0, "HSE06": 2.05, "dielectric-dependent r²SCAN hybrid": 2.12}, "agreement": "All find attraction. They span 0.12 eV, or 6% of their mean size.", "by_charge": {"+3": {"r²SCAN at the core": "leaves holes in a band", "r²SCAN in the perfect crystal": "not calculated"}, "+2": {"r²SCAN at the core": "2 Si at 1.79 Å, 1.0 μB", "r²SCAN in the perfect crystal": "not calculated"}, "+1": {"r²SCAN at the core": "1 Si at 1.62 Å, 0.0 μB", "r²SCAN in the perfect crystal": "1 C + 1 Si at 1.49–1.68 Å, 0.0 μB", "binding_eV": {"r²SCAN": 2.91, "HSE06": 2.76}}, "0": {"r²SCAN at the core": "1 Si at 1.61 Å, 1.0 μB", "r²SCAN in the perfect crystal": "1 Si + 1 C at 1.61–2.00 Å, 1.0 μB, and metastable, as freeing carriers to a band gains 0.51 eV"}, "−1": {"r²SCAN at the core": "1 Si at 1.60 Å, 0.0 μB", "r²SCAN in the perfect crystal": "3 Si + 6 C at 1.86–2.29 Å, 0.0 μB", "binding_eV": {"r²SCAN": 1.74, "HSE06": 1.7}}, "−3": {"r²SCAN at the core": "leaves electrons in a band", "r²SCAN in the perfect crystal": "not calculated"}}, "charge_levels": {"about": "Transitions between the charges that count, in eV above the perfect crystal's valence edge, so with no shallow, hydrogen-like ones. HSE06 has only the charges that r²SCAN makes stable in or near its gap, at the core or in the crystal. The core's are given only within the window in which the clean core stays neutral, as judged by the clean array's bands and by opening a bond to trap two carriers.", "r²SCAN": {"crystal's_gap": 2.61, "in_the_perfect_crystal": {"+1/−1": 0.52}, "window": [0.48, 2.4], "at_the_core": {"+1/0": 0.65, "0/−1": 1.56}, "binding_eV_with_the_Fermi_level_at_the_window's_ends": [2.91, 1.74]}, "HSE06": {"crystal's_gap": 3.14, "in_the_perfect_crystal": {"+1/−1": 0.96}, "window": [0.49, 2.91], "at_the_core": {"+2/+1": 0.67, "+1/0": 1.06, "0/−1": 1.92}, "binding_eV_with_the_Fermi_level_at_the_window's_ends": [2.95, 1.7]}}, "by_place": {"about": "r²SCAN's binding at each unlike place that it relaxed, with the charge −1 there and in the perfect crystal.", "columns": ["x from the core's middle (Å)", "y", "the clean site's volume (% over the crystal's)", "nearest atoms", "binding (eV)"], "rows": [[-0.4, 0.6, 0.9, "1 Si at 1.60 Å", 1.74], [1.0, 1.0, 2.3, "3 Si at 1.83–2.15 Å", 1.72], [0.0, -0.4, -0.8, "2 Si at 1.76–1.82 Å", 0.75], [-1.8, 0.5, 1.2, "1 C at 1.46 Å", -1.05]]}, "structures_in_r²SCAN": {"about": "Of the main states. Atoms are given in Å from the guest, with z along the line, and at the core y normal to (0001). The crystal's nearest neighbours are 1.89 Å apart. An interstitial's clean site is the six nearest atoms of the clean cell. A Löwdin charge depends on its basis, and suits only a comparison of the two places.", "clean_core": {"period_ang": 6.16, "in_6.16_ang_of_line": {"rings_of_3_4_5_or_7_atoms": {"5": 4, "7": 8}, "atoms_without_their_four_usual_neighbours": {"C bonded to 1 C and 3 Si": 4}}, "shortest_and_longest_bonds_ang": {"Si–C": [1.82, 2.0], "C–C": [1.68, 1.69]}, "least_and_greatest_bond_angle_deg": [92, 136]}, "at_the_core": {"ang_from_the_core's_middle": 0.7, "side": "away from the extra half-plane (stretched)", "clean_site's_Voronoi_volume_percent_over_the_crystal's": 0.9, "electron's_potential_energy_at_the_clean_site_over_the_far_atoms'_eV": -0.45, "nearest_atoms": "1 Si at 1.61 Å", "host_atoms_that_moved_over_0.3_bonds": 1, "Lowdin_charge_e": -0.44, "moment_added_to_the_cell_muB": 1.0, "guest's_Hirshfeld_moment_muB": 0.05, "atoms": ["F 0.00 0.00 0.00", "Si 0.82 0.23 1.37", "C 1.18 -1.01 -1.59", "Si -0.16 0.05 -2.24", "C 0.48 2.08 1.33", "C -1.81 -0.67 1.61", "C -0.29 -0.67 2.43", "Si -2.55 0.09 -0.09", "C -1.89 -0.56 -1.71", "Si -0.54 2.57 -0.25", "Si 0.53 -2.54 -0.52", "C 0.31 1.92 -1.86", "C 2.54 -0.54 1.32", "C -2.39 1.99 -0.17", "C 2.64 -0.72 -1.71", "C -0.40 -3.11 1.11"]}, "in_the_perfect_crystal": {"nearest_atoms": "3 Si + 6 C at 1.86–2.29 Å", "host_atoms_that_moved_over_0.3_bonds": 0, "Lowdin_charge_e": -0.44, "moment_added_to_the_cell_muB": 0.0, "charge_correction_eV": 0.07, "atoms": ["F 0.00 0.00 0.00", "Si -0.88 -0.63 1.52", "Si -0.88 -0.63 -1.52", "Si 1.75 -0.63 0.00", "C -0.93 1.31 -1.60", "C -0.93 1.31 1.60", "C 1.85 1.31 0.00", "C 0.93 -1.33 1.61", "C 0.93 -1.33 -1.61", "C -1.87 -1.33 0.00", "Si 0.89 1.89 1.54", "Si 0.89 1.89 -1.54", "Si -1.78 1.89 0.00"]}}, "run_times": ["r²SCAN relaxation of the host alone in the dipole's cell, with a search for lower electronic states, in our DFT code (896 atoms): 516 s on 32 vCPUs (AMD EPYC).", "a search of a defect's sites and shapes, with the learned potential PET-MAD, 2 runs (896 atoms): 432 to 458 s each on 16 vCPUs (Intel Xeon).", "r²SCAN relaxation of the defect in the dipole's cell, with a search for lower electronic states, in our DFT code, 18 runs (897 atoms): 34 to 368 s each on one H100.", "relaxations with a learned potential, and not DFT, 11 runs (897 atoms): 15 to 49 s each on one shared H100.", "r²SCAN relaxation of the host after the guest has left, in the dipole's cell, with a search for lower electronic states, in our DFT code, 6 runs (896 atoms): 32 to 43 s each on one H100.", "HSE06 single point of the defect in the dipole's cell, with a search for lower electronic states, in our DFT code, 4 runs (897 atoms): 62 to 80 s each on one H100.", "HSE06 single point of the host alone in the dipole's cell, with a search for lower electronic states, in our DFT code (896 atoms): 58 s on one H200.", "r²SCAN relaxation of carriers that the clean core traps, in the dipole's cell, with a search for lower electronic states, in our DFT code, 2 runs (896 atoms): 707 to 1,144 s each on 32 vCPUs (AMD EPYC).", "HSE06 single point of carriers that the clean core traps, in the dipole's cell, with a search for lower electronic states, in our DFT code (896 atoms): 91 s on one H200.", "dielectric-dependent r²SCAN hybrid single point of the defect in the dipole's cell, with a search for lower electronic states, in our DFT code (897 atoms): 84 s on one H100.", "dielectric-dependent r²SCAN hybrid single point of the host alone in the dipole's cell, with a search for lower electronic states, in our DFT code (896 atoms): 86 s on one H100.", "r²SCAN relaxation of the host alone in the perfect supercell, with a search for lower electronic states, in our DFT code (896 atoms): 455 s on 32 vCPUs (AMD EPYC).", "r²SCAN relaxation of the defect in the perfect supercell, with a search for lower electronic states, in our DFT code, 12 runs (897 atoms): 33 to 82 s each on one H100.", "HSE06 single point of the defect in the perfect supercell, with a search for lower electronic states, in our DFT code, 2 runs (897 atoms): 63 s each on one H100.", "HSE06 single point of the host alone in the perfect supercell, with a search for lower electronic states, in our DFT code (896 atoms): 61 s on one H200.", "dielectric-dependent r²SCAN hybrid single point of the defect in the perfect supercell, with a search for lower electronic states, in our DFT code (897 atoms): 87 s on one H100.", "dielectric-dependent r²SCAN hybrid single point of the host alone in the perfect supercell, with a search for lower electronic states, in our DFT code (896 atoms): 88 s on one H100."]}